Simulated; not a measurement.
{"material": "amorphous SiO₂/largely crystalline HfO₂ with an oxide layer of 75% Ho and 25% Ce", "family": "dipole layers between amorphous silica and largely crystalline hafnia", "design": {"dopant": "Ho", "codopant": "Ce", "share": 25}, "added_cations_1e14_per_cm2": {"Ce": 1.81, "Ho": 5.44}, "method": "Learned potentials made this structure. NEP89 quenched the two films, and PET-MAD relaxed them, and then, with every mass set to 25 u, melted the middle of the stack at 5000 K, held it at 3200 K for 4.5 ps, cooled it to 1400 K in 9 ps and then to 100 K, and relaxed it. r²SCAN in our DFT code at 500 eV (PAW, Γ point, dipole correction) then relaxed it for up to 12 steps, towards 0.12 eV/Å. Atoms tagged 0 stayed where the potentials put them, and those tagged 2 moved as one body. The undoped stacks' and crystalline oxides' values were calculated beforehand in our DFT code, with the same PAW files. A threshold shift is the vacuum step of a blank, which is the same stack with a layer of HfO₂, less this stack's. The learned potential is poor for open 4f shells, so it melted Y in place of Ho, and only the DFT relaxation tells the two apart. There Ho is trivalent, with its 4f electrons held in the core, so their levels are left out of the gap.", "check_against_measurements": "This method missed its check: for six elements, differences between mean shifts were 0.32 V off, where 0.25 was allowed and predicting no change gives 0.44. That supports a large change's direction, and not its size. The other quantities are unchecked. No measured shift was compared for Ce. No measured shift was compared for Ho.", "limits": "There is no silicon channel, gate metal or fixed charge, and the layer was put at the interface by hand. The potentials have no explicit long-range electrostatics. PET-MAD's energies favour large dipoles more than r²SCAN's do, so it probably exaggerates differences between layers. The slab's free faces can set its gap. The melt's height is fixed by an assumed volume for each oxide, which the added thickness mostly repeats.", "note": "This is one small glass. Its step scatters from glass to glass by 0.6 to 1.2 V, depending on the layer, so only the mean of many is a prediction. A state's shares are as our DFT code divides it among the atoms, and another division would give other shares.", "caution": "Some of these results are doubtful; see the notes after them.", "zero_of_the_shifts": "The blank only adds HfO₂ to HfO₂, which should shift nothing, yet its vacuum step lies 0.26 ± 0.05 V from that of the stack with no layer, for an unknown cause. So the zero of these shifts is unsure by about that much, and those from the blank were mostly more negative than the measured ones.", "threshold_shift_of_all_cells_V": {"mean": -0.411, "standard_error": 0.067, "cells": 126, "mean_from_the_stack_with_no_layer": -0.133}, "r2SCAN": {"vacuum_step_hafnia_less_silica_eV": -1.841, "slab_gap_eV": 1.81, "highest_filled_state_shares": {"O": 0.92, "Si": 0.01, "Hf": 0.01, "Ho": 0.02, "Ce": 0.04}, "lowest_empty_state_shares": {"O": 0.04, "Si": 0.0, "Hf": 0.0, "Ho": 0.0, "Ce": 0.96}, "threshold_shift_V": 0.253, "largest_force_left_eV_per_angstrom": 0.195, "dopants": {"Ce": {"effective_coordination_number": 4.79, "oxygen_bond_angstrom": 2.213, "share_of_its_oxygens_on_Si": 0.5, "share_of_its_oxygens_on_Hf": 0.5}, "Ho": {"effective_coordination_number": 4.41, "oxygen_bond_angstrom": 2.214, "share_of_its_oxygens_on_Si": 0.72, "share_of_its_oxygens_on_Hf": 0.36}}, "Si_O_Si_bridges": 38, "oxygens_on_one_Si": 20, "O_O_bonds": 0}, "structure_from_the_learned_potentials": {"cell_angstrom": [10.5, 10.5, 29.0], "elements": "O Si O O Si O O O O O O O Si Si O O Si Si O O Si O O O O O O Si Si O Si Si O Si Si Si O Si O O O Si Si O O O O O Si Si O O Si Si O O O O O O Si O O O O Si O O O O Si O O O O Hf O O Hf O O O O O O O Hf O O O O O O Hf O O O O Hf O O O Hf Hf O O Hf Hf O O O O O O O O Hf O Hf O Hf Hf O Hf O Hf O Hf O Hf Hf O Hf O O Hf O Hf Hf O O Hf O Hf Ho O Ho O O Ho O Ce Ce O O O Ho Ho Ho O O O O O O", "tags": "111010100010011100000100100111111011000101011111000100100001010010110010122222112211112221212122112212111122211111121222122221212111212122211211111111111111111111111", "positions_angstrom": [[2.031, 4.738, 10.036], [1.843, 7.797, 11.493], [9.554, 1.016, 14.197], [10.174, 3.996, 5.127], [4.3, 4.197, 12.199], [6.128, 1.006, 5.604], [4.239, 2.61, 12.502], [4.032, 7.667, 8.228], [0.287, 7.834, 7.442], [8.171, 8.088, 7.792], [4.653, 10.407, 13.17], [9.475, 1.37, 5.518], [5.433, 10.312, 6.499], [3.311, 3.893, 9.447], [9.786, 8.62, 9.782], [7.384, 0.383, 11.977], [9.619, 8.668, 8.192], [2.504, 10.096, 6.76], [2.319, 4.42, 5.505], [2.261, 8.677, 5.958], [0.765, 8.012, 5.898], [6.916, 7.183, 9.819], [1.303, 0.606, 6.388], [10.314, 9.224, 5.287], [0.843, 9.015, 11.864], [5.412, 8.695, 6.181], [7.575, 3.194, 5.428], [10.31, 8.096, 15.181], [5.159, 9.023, 13.879], [5.687, 1.358, 10.096], [5.21, 5.302, 14.982], [8.416, 1.221, 11.026], [9.927, 4.169, 9.802], [4.936, 7.294, 6.924], [1.531, 4.909, 11.55], [9.384, 4.113, 11.354], [6.409, 2.52, 7.731], [6.594, 1.3, 8.792], [6.242, 6.45, 7.371], [3.051, 2.344, 9.69], [8.523, 5.543, 8.35], [9.878, 9.279, 11.258], [10.264, 0.127, 6.172], [8.075, 1.116, 9.429], [0.995, 6.422, 11.782], [3.072, 7.805, 12.493], [5.321, 4.744, 13.38], [4.487, 4.413, 10.584], [9.132, 2.937, 5.835], [0.816, 5.0, 5.759], [6.099, 10.469, 7.982], [2.172, 7.811, 9.935], [6.217, 2.586, 6.106], [9.75, 4.507, 8.224], [8.899, 8.806, 14.884], [9.269, 3.171, 7.439], [0.504, 5.069, 7.357], [4.152, 6.164, 6.047], [0.719, 6.55, 5.194], [4.296, 9.364, 10.275], [3.755, 4.588, 6.278], [8.584, 5.315, 12.024], [2.544, 9.824, 8.352], [3.454, 4.271, 7.842], [9.807, 0.394, 11.163], [7.463, 6.754, 8.364], [3.722, 5.807, 15.224], [8.55, 2.735, 11.526], [3.888, 0.28, 6.358], [4.923, 3.544, 5.779], [3.304, 8.679, 9.21], [9.679, 10.195, 7.634], [0.866, 2.71, 19.017], [2.683, 2.394, 21.853], [10.458, 2.386, 22.048], [4.088, 7.635, 22.343], [2.716, 0.637, 23.804], [7.967, 0.638, 23.805], [10.342, 0.79, 18.532], [0.08, 7.629, 16.699], [10.451, 5.882, 22.052], [7.961, 4.136, 23.819], [8.974, 4.093, 20.179], [3.722, 2.349, 18.129], [3.576, 4.101, 20.1], [9.473, 9.392, 18.453], [9.334, 4.132, 22.344], [2.712, 4.134, 23.814], [0.277, 0.631, 23.863], [8.989, 2.319, 18.134], [2.675, 5.88, 21.856], [6.397, 6.386, 15.249], [7.925, 5.88, 21.858], [7.678, 5.911, 19.772], [7.934, 2.396, 21.858], [10.458, 9.38, 22.044], [8.929, 5.838, 18.192], [3.947, 7.624, 20.284], [1.425, 2.385, 23.436], [7.964, 7.633, 23.809], [1.25, 8.835, 14.853], [5.523, 7.64, 23.873], [2.835, 6.027, 19.609], [7.688, 2.387, 19.692], [1.598, 7.891, 19.326], [4.113, 5.807, 18.118], [4.088, 4.136, 22.343], [6.676, 2.388, 23.44], [5.204, 9.385, 22.052], [5.342, 4.003, 16.023], [9.111, 0.762, 20.22], [1.528, 0.333, 19.555], [9.076, 7.576, 20.251], [2.59, 1.488, 14.782], [6.626, 0.574, 19.938], [0.273, 7.634, 23.868], [7.988, 10.471, 13.954], [5.527, 0.636, 23.866], [9.339, 7.631, 22.34], [5.52, 4.136, 23.872], [7.75, 9.356, 19.57], [4.093, 0.638, 22.34], [2.712, 7.633, 23.811], [6.671, 5.886, 23.444], [5.209, 2.389, 22.051], [4.968, 3.965, 18.084], [5.201, 5.888, 22.057], [2.91, 9.314, 19.743], [2.682, 9.384, 21.855], [10.146, 4.118, 18.168], [10.314, 7.385, 18.583], [0.11, 3.891, 16.325], [1.424, 9.381, 23.436], [0.994, 5.535, 18.861], [7.934, 9.384, 21.856], [2.595, 2.224, 19.763], [0.27, 4.132, 23.87], [9.344, 0.633, 22.338], [6.674, 9.385, 23.438], [3.991, 0.632, 20.149], [6.411, 4.388, 19.484], [1.42, 5.88, 23.44], [0.768, 0.734, 16.719], [5.27, 0.639, 18.327], [6.42, 8.907, 10.891], [4.664, 0.641, 16.286], [2.266, 6.866, 14.208], [6.671, 9.766, 17.813], [6.883, 1.543, 14.558], [5.698, 8.128, 16.765], [6.759, 7.562, 19.084], [4.948, 1.946, 14.606], [2.632, 10.231, 15.972], [4.053, 8.479, 15.002], [6.304, 2.34, 18.126], [10.288, 6.76, 14.253], [0.501, 2.239, 15.062], [8.13, 6.868, 13.436], [3.92, 0.964, 11.069], [6.396, 9.341, 14.931], [8.651, 8.653, 12.131], [0.369, 3.92, 12.121], [2.803, 4.815, 12.599], [3.875, 9.403, 17.972], [5.952, 8.052, 12.804]]}, "structure_after_r2SCAN": {"cell_angstrom": [10.5, 10.5, 29.0], "elements": "O Si O O Si O O O O O O O Si Si O O Si Si O O Si O O O O O O Si Si O Si Si O Si Si Si O Si O O O Si Si O O O O O Si Si O O Si Si O O O O O O Si O O O O Si O O O O Si O O O O Hf O O Hf O O O O O O O Hf O O O O O O Hf O O O O Hf O O O Hf Hf O O Hf Hf O O O O O O O O Hf O Hf O Hf Hf O Hf O Hf O Hf O Hf Hf O Hf O O Hf O Hf Hf O O Hf O Hf Ho O Ho O O Ho O Ce Ce O O O Ho Ho Ho O O O O O O", "tags": "111010100010011100000100100111111011000101011111000100100001010010110010122222112211112221212122112212111122211111121222122221212111212122211211111111111111111111111", "positions_angstrom": [[2.055, 4.713, 10.029], [1.95, 7.714, 11.42], [9.9, 0.99, 13.712], [10.174, 3.996, 5.127], [4.394, 4.119, 12.06], [6.128, 1.006, 5.604], [4.345, 2.531, 12.332], [4.032, 7.667, 8.228], [0.287, 7.834, 7.442], [8.171, 8.088, 7.792], [4.953, 10.258, 12.977], [9.475, 1.37, 5.518], [5.433, 10.312, 6.499], [3.316, 3.87, 9.408], [9.767, 8.579, 9.797], [7.584, 0.228, 11.827], [9.619, 8.668, 8.192], [2.504, 10.096, 6.76], [2.319, 4.42, 5.505], [2.261, 8.677, 5.958], [0.765, 8.012, 5.898], [6.916, 7.225, 9.802], [1.303, 0.606, 6.388], [10.314, 9.224, 5.287], [1.11, 9.077, 11.654], [5.412, 8.695, 6.181], [7.575, 3.194, 5.428], [10.672, 8.194, 15.016], [5.457, 8.865, 13.682], [5.687, 1.229, 10.105], [5.451, 5.168, 14.738], [8.55, 1.172, 10.922], [9.975, 4.162, 9.794], [4.936, 7.294, 6.924], [1.594, 4.868, 11.548], [9.457, 4.047, 11.341], [6.409, 2.52, 7.731], [6.594, 1.3, 8.792], [6.242, 6.45, 7.371], [3.047, 2.322, 9.655], [8.523, 5.543, 8.35], [10.08, 9.32, 11.207], [10.264, 0.127, 6.172], [8.097, 1.164, 9.357], [1.062, 6.381, 11.824], [3.224, 7.615, 12.351], [5.502, 4.643, 13.148], [4.537, 4.39, 10.462], [9.132, 2.937, 5.835], [0.816, 5.0, 5.759], [6.099, 10.469, 7.982], [2.17, 7.653, 9.841], [6.217, 2.586, 6.106], [9.75, 4.507, 8.224], [9.343, 9.061, 15.115], [9.269, 3.171, 7.439], [0.504, 5.069, 7.357], [4.152, 6.164, 6.047], [0.719, 6.55, 5.194], [4.214, 9.319, 10.27], [3.755, 4.588, 6.278], [8.702, 5.264, 12.033], [2.544, 9.824, 8.352], [3.454, 4.271, 7.842], [9.994, 0.419, 10.942], [7.463, 6.754, 8.364], [3.982, 5.688, 15.04], [8.62, 2.675, 11.488], [3.888, 0.28, 6.358], [4.923, 3.544, 5.779], [3.248, 8.633, 9.183], [9.679, 10.195, 7.634], [1.158, 2.536, 18.595], [3.014, 2.221, 21.398], [10.788, 2.213, 21.592], [4.418, 7.462, 21.888], [3.046, 0.464, 23.349], [8.297, 0.465, 23.349], [10.634, 0.641, 18.002], [0.944, 7.748, 16.41], [10.782, 5.709, 21.597], [8.292, 3.964, 23.363], [9.339, 3.949, 19.719], [4.015, 2.17, 17.698], [3.921, 3.919, 19.635], [9.81, 9.206, 18.009], [9.664, 3.96, 21.888], [3.042, 3.961, 23.358], [0.607, 0.458, 23.407], [9.292, 2.188, 17.656], [3.005, 5.707, 21.401], [6.652, 6.232, 15.012], [8.255, 5.707, 21.402], [8.073, 5.741, 19.309], [8.264, 2.223, 21.402], [10.788, 9.208, 21.589], [9.336, 5.725, 17.707], [4.304, 7.465, 19.834], [1.755, 2.212, 22.98], [8.294, 7.46, 23.353], [1.523, 8.86, 14.349], [5.853, 7.467, 23.418], [3.181, 5.864, 19.191], [8.028, 2.231, 19.239], [1.87, 7.658, 19.168], [4.535, 5.701, 17.747], [4.418, 3.964, 21.887], [7.006, 2.215, 22.985], [5.534, 9.212, 21.596], [5.634, 3.842, 15.712], [9.456, 0.593, 19.748], [1.882, 0.136, 18.909], [9.416, 7.405, 19.799], [2.918, 1.356, 14.396], [6.968, 0.413, 19.522], [0.603, 7.461, 23.413], [8.387, 10.341, 13.826], [5.858, 0.464, 23.41], [9.67, 7.458, 21.885], [5.85, 3.964, 23.416], [8.099, 9.193, 19.125], [4.423, 0.466, 21.884], [3.042, 7.46, 23.355], [7.002, 5.713, 22.988], [5.539, 2.216, 21.595], [5.275, 3.794, 17.765], [5.531, 5.715, 21.602], [3.204, 9.123, 19.313], [3.012, 9.211, 21.4], [10.512, 3.969, 17.684], [10.717, 7.232, 18.161], [0.505, 3.767, 15.859], [1.754, 9.208, 22.98], [1.401, 5.38, 18.314], [8.264, 9.211, 21.4], [2.887, 2.022, 19.301], [0.6, 3.959, 23.414], [9.674, 0.46, 21.882], [7.004, 9.212, 22.982], [4.293, 0.441, 19.723], [6.795, 4.208, 19.077], [1.75, 5.708, 22.984], [1.023, 0.679, 16.197], [5.588, 0.452, 17.93], [6.347, 9.002, 10.742], [4.955, 0.461, 15.917], [2.485, 6.763, 14.112], [6.958, 9.566, 17.434], [7.254, 1.387, 14.444], [5.908, 7.876, 16.556], [7.096, 7.361, 18.64], [5.331, 1.813, 14.301], [2.908, 10.113, 15.574], [4.319, 8.327, 14.773], [6.59, 2.168, 17.733], [10.365, 6.812, 14.239], [0.878, 2.178, 14.525], [8.274, 6.847, 13.348], [3.84, 0.904, 10.976], [6.756, 9.05, 14.673], [9.066, 8.73, 12.341], [0.457, 3.836, 12.107], [2.898, 4.708, 12.554], [4.198, 9.18, 17.574], [6.142, 7.9, 12.547]]}, "notes_on_the_results": {"known_limit": "Where our DFT code holds a lanthanide's 4f shell in the core, it uses pslibrary's PAW files with an added f projector. That projector was set by agreement with VASP, so a repeat in VASP isn't wholly independent. "}, "run_times": ["melt and quench of 2 cells with the learned potential PET-MAD, 64 runs (165 atoms): 2,097 to 5,542 s each on 4 vCPUs (AMD EPYC, Intel Xeon).", "r²SCAN relaxation in our DFT code, 128 runs (165 atoms): 341 to 6,477 s each on 16 vCPUs (AMD EPYC, Intel Xeon).", "HSE06 single point in our DFT code, 4 runs (165 atoms): 601 to 777 s each on 16 vCPUs (AMD EPYC)."]}